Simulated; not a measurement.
{"fragment": "cyclo[CH(SiCl2)CHCHCHCH]", "formula": "SiC5H5Cl2", "face": "δ-Ni₂Si(100)", "about": "Part of a network of reactions for the thermal atomic layer deposition of Ni2Si on itself. The slab was cut from the crystal at rev-vdW-DF2's lattice (a = 5.016, b = 3.715, c = 7.040 Å), and is 6.9 Å thick, with its lowest 44% of atoms held and Ni outermost. In rev-vdW-DF2 it had the lowest surface energy, by only 1 to 3%, of 57 endings of 9 low-index faces that aren't polar, each in its smallest cell, at chemical potentials midway between those of the film's equilibria with its two neighbouring solids. In rev-vdW-DF2's tests of this slab with Cl, CO and an adatom, a finer k-mesh than the energies' moved an energy of adsorption by up to 0.007 eV (0.5%), a wider cell (where the site was the same) by 0.009 eV (0.7%), and more held layers by 0.07 eV (5.0%), where the percentages are of those energies' mean size. The film is taken to be this form of the crystal, though it may grow in another, or be amorphous.", "method": "Plane-wave PAW DFT. rev-vdW-DF2 made the structures and vibrations, from starts that learned potentials proposed, and r²SCAN+rVV10, optB88-vdW and RPBE are single points on those structures. optB88-vdW is close kin to rev-vdW-DF2, so their agreement shows little, and RPBE has no dispersion, so it binds large fragments too weakly. A star marks what is adsorbed. Each fragment is alone in its cell on a clean face, where a film that grows is crowded and rough. Energies are electronic, with no zero-point energy unless they say so. The slab is Ni48Si24, with its lowest 32 atoms held, in a cell of 1.05 nm² by 22.5 Å, with a dipole correction. Its k-mesh is 2×2 shifted for structures and 3×3 for energies, which are extrapolated from a Gaussian smearing of 0.2 eV. Each energy had a search for lower electronic states. rev-vdW-DF2's also tested for a magnet, and the other methods have spin only where it found one. Free molecules and solids were relaxed in rev-vdW-DF2 too, in cells and meshes of their own, and each method has one cutoff for them and the slab. Atoms count as bonded within 1.22 times the sum of their covalent radii plus 0.1 Å, and hollows of different stacking aren't told apart. Wavenumbers are with the slab held still, so by the reduced mass the stretch of a bond to one of its atoms is too low, by up to about half where that atom is much the lighter.", "search": "The learned potential PET-MAD relaxed 112 starts, which were made by docking it at random sites. It then tried 96 changes to the lowest. Another learned potential relaxed 144 more starts. DFT relaxed 3 of the proposed structures.", "known_errors": ["Against 9 binding energies of H, O and small molecules on Ru, Rh and Ir, derived from measurements, the mean absolute error was 0.33 eV (29% of the mean size) in rev-vdW-DF2, 0.49 (43%) in r²SCAN+rVV10, 0.33 (29%) in optB88-vdW and 0.29 (25%) in RPBE. In rev-vdW-DF2, all of them were too strong. RPBE's error is mostly that of NH₃ and two alkanes, which it binds too weakly or not at all. In rev-vdW-DF2, 7 differences between them of over 0.2 eV (0.61 on average) were 25% off, and 100% had the right sign. So rev-vdW-DF2 missed our pass mark (0.2 eV and 25%, with differences under 50% off and 85% right in sign). Trends between faces are barely tested. No measured case had a halogen, a precursor or a large ligand, or was on Mo or a compound.", "A random 75 early fragments were searched again, about three times as hard and from another seed. In rev-vdW-DF2 that found a state over 0.1 eV lower (3% of a mean formation energy) in 6 of them, by at most 0.8 eV. The larger ones among them had had about 50 to 65 starts on PET-MAD, where later ones have 112."], "first_starts_that_became_something_else_on_PET-MAD": {"(Cp)* + SiCl2*": 5, "cyclo[CH(SiCl)CHCHCHCH]* + Cl*": 3, "[Cl][Si]1[CH]2[CH][CH][CH][CH]21* + Cl*": 2, "cyclo[CCHCH(SiCl2)CHCH]* + H*": 2, "others": 1}, "formation_energy_eV": {"reaction": "2 HCl(g) + SiH4(g) + 5 CH4(g) → cyclo[CH(SiCl2)CHCHCHCH]* + 10.5 H2(g)", "rev-vdW-DF2": 1.33, "r²SCAN+rVV10": 1.73, "optB88-vdW": 1.38, "RPBE": 3.93, "range": "2.60 eV, 124% of their mean size (0.40 eV without RPBE)", "signs": "agree"}, "in_rev-vdW-DF2": {"bonded": "Si to 2 Ni and 1 Si; Cl to 1 Ni; C to 1 Ni (×4)", "bonds_to_the_slab_Å": {"Si2–Ni(s)": [2.24, 2.44], "Si2–Si(s)": [2.92], "Cl3–Ni(s)": [2.3], "C6–Ni(s)": [2.14], "C8–Ni(s)": [2.06], "C10–Ni(s)": [2.13], "C12–Ni(s)": [2.13]}, "own_bonds_Å": {"Cl1–Si2": 2.1, "Si2–Cl3": 2.23, "Si2–C4": 1.91, "C4–C6": 1.52, "C6–C8": 1.41, "C8–C10": 1.48, "C4–C12": 1.51, "C10–C12": 1.41}, "bader_charge_e": -0.2, "bader_charges_e": {"Cl1": -0.74, "Si2": 1.91, "Cl3": -0.65, "C4": -0.61, "C6": -0.11, "C8": -0.11, "C10": -0.11, "C12": -0.1}, "work_function_eV": {"clean": 4.95, "with_it": 4.66}, "d_band_centre_of_the_bonded_atoms_when_clean_eV": -1.48, "largest_move_of_a_slab_atom_Å": 0.48, "wavenumbers_cm-1": "42 71 91 101 127 162 187 233 242 248 303 353 366 408 484 559 664 738 757 776 781 858 886 927 968 977 1044 1048 1074 1149 1232 1316 1350 1404 2849 3088 3095 3106 3119", "poses_and_their_eV_above_it_on_the_structures_mesh": [["Si to 2 Ni and 1 Si; Cl to 1 Ni; C to 1 Ni (×4)", 0.0], ["Cl to 1 Ni (×2); Si to 3 Ni and 2 Si; C to 1 Ni (×4)", 0.16]], "structure_Å": "Cl1 0.00 0.00 2.88; Si2 -1.64 -0.27 1.58; Cl3 -2.42 -2.21 2.35; C4 -3.02 0.85 2.29; H5 -2.80 0.84 3.38; C6 -4.47 0.43 2.11; H7 -4.83 -0.52 2.51; C8 -5.25 1.58 1.95; H9 -6.31 1.68 2.21; C10 -4.35 2.73 1.75; H11 -4.68 3.77 1.80; C12 -3.02 2.29 1.85; H13 -2.17 2.95 2.06; Si(s) -3.09 0.31 -0.89; Ni(s) -0.90 -0.10 -0.52; Ni(s) -2.58 -1.94 0.07; Ni(s) -5.23 0.61 0.13; Ni(s) -3.54 2.51 -0.21"}, "run_times": ["a search for a fragment's poses with the learned potential PET-MAD (85 atoms): 616 s on 16 vCPUs (AMD EPYC).", "relaxations with a learned potential, and not DFT (85 atoms): 17 s on one shared H100.", "rev-vdW-DF2 relaxation of a slab, 4 runs (72 to 85 atoms): 23 to 134 s each on 16 vCPUs (AMD EPYC).", "rev-vdW-DF2 single point on a slab, with a search for lower electronic states, 3 runs (72 to 85 atoms): 21 to 249 s each on 16 vCPUs (AMD EPYC).", "r²SCAN+rVV10 single point on a slab, with a search for lower electronic states, 2 runs (72 to 85 atoms): 89 to 212 s each on 16 vCPUs (AMD EPYC).", "optB88-vdW single point on a slab, with a search for lower electronic states, 2 runs (72 to 85 atoms): 32 to 82 s each on 16 vCPUs (AMD EPYC).", "RPBE single point on a slab, with a search for lower electronic states, 2 runs (72 to 85 atoms): 26 to 42 s each on 16 vCPUs (AMD EPYC).", "rev-vdW-DF2 force constants of an adsorbate by finite differences in the DFT code, 3 runs (85 atoms): 266 to 398 s each on 16 vCPUs (AMD EPYC)."]}